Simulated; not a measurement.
{"formula": "K5PuO6", "space_group": "C2/m", "property": "orbital make-up of the electronic states", "method": {"name": "r²SCAN+U (U = 1 eV on Pu), with Löwdin's projections of the states", "program": "dft", "known_error": "We haven't tested it with a U on an f shell, and without a U another choice of orbitals often changes a share by 10 to 60% of itself, and typically moves a centre by 0.1 eV, or by 0.3 for an early metal's d and 0.7 for a metal's p."}, "notes": ["The DFT code projects the states on free atoms' orbitals, made orthogonal by Löwdin's method, and our own script averages over energy, so counts and shares are approximate.", "A shell's centre is the mean energy of the middle 80% of its filled states, over all its element's atoms, and its marks are the means around their 10% and 90% points. Its count includes its share of the bonds, so a formally empty shell has one too.", "What a shell has below the lowest energy that is counted, as in the 2s bands of N, O and F, is left out, so its count can be short.", "Energies are from the valence-band top, and states are counted down to −12 eV, or −17 for K 3p. A shell may have gaps between its marks, so its centre is a mean and needn't be a level. Weight in a distant band can pull a mark far out, and the centre too.", "The U lowers the filled states of the shell that it acts on and raises the empty ones, so these figures depend on its size.", "In reality the 5f states of Pu are much changed by spin–orbit coupling and by correlation, which are left out, so their figures are only a rough guide.", "The shares of the highest filled and the lowest empty state are means over any states that are degenerate with them. Those within 0.3 eV can differ, since a flatter band nearby can outweigh that state.", "The rest of the states lies in shells that aren't named, such as most elements' outer s, or in no orbital, as between the atoms. Most metals' empty p shells aren't projected on, so their neighbours' counts and shares take in part of that weight.", "The d shell of Pu is wide enough to take in part of the neighbours' states, so its weight in the filled states can be too high.", "The remaining notes are on the crystal's structure and ground state.", "With spin–orbit coupling a gap in r²SCAN+U is usually too narrow, so it needn't be nearer the real one than the gap without.", "r²SCAN+U can choose the wrong magnetic order, or give one to a crystal that really has none."], "caution": "The crystal's structure or ground state is in some doubt; see the notes after the results.", "structure": {"cell": {"a": 6.495, "b": 11.094, "c": 6.332, "beta": 110.59}, "sites": [["K", "2a", 0, 0, 0], ["K", "4g", 0, 0.3297, 0], ["K", "4h", 0, 0.1659, 0.5], ["Pu", "2d", 0, 0.5, 0.5], ["O", "4i", 0.3138, 0, 0.6943], ["O", "8j", 0.1948, 0.371, 0.7009]], "relaxed_in": "r²SCAN+U (U = 1 eV on Pu)", "starting_structure": "a calculated one from the Alexandria database"}, "values": {"filled_shells": {"K 3p": {"electrons_per_atom": 6.0, "centre_eV": -12.09, "lower_mark_eV": -12.5, "upper_mark_eV": -11.6}, "Pu 6d": {"electrons_per_atom": 1.7, "centre_eV": -2.43, "lower_mark_eV": -2.7, "upper_mark_eV": -2.2}, "Pu 5f": {"electrons_per_atom": 4.7, "centre_eV": -1.4, "lower_mark_eV": -2.1, "upper_mark_eV": -0.5}, "O 2p": {"electrons_per_atom": 4.8, "centre_eV": -1.31, "lower_mark_eV": -2.6, "upper_mark_eV": -0.2}}, "shares_within_0.3_eV_of_the_valence_band_top_percent": {"O 2p": 89, "Pu 5f": 4, "the rest": 7}, "shares_within_0.3_eV_of_the_conduction_band_bottom_percent": {"Pu 5f": 76, "O 2p": 20, "the rest": 4}, "shares_of_the_highest_filled_state_percent": {"O 2p": 84, "Pu 5f": 6, "the rest": 10}, "shares_of_the_lowest_empty_state_percent": {"Pu 5f": 77, "O 2p": 18, "the rest": 5}, "other_spins_edge_below_the_valence_band_top_eV": 0.05, "other_spins_edge_above_the_conduction_band_bottom_eV": 0.24, "top_and_bottom_have_opposite_spins": true}, "ground_state": {"method": "r²SCAN+U", "program": "dft", "energy_above_hull_meV_per_atom": 0, "magnetic_order": "ferromagnetic", "kind_of_order_is_decided_in_this_method": false}, "notes_on_the_results": {"notes": ["The highest energy at which K 3p holds most of the states is −11.54 eV, and the next band begins 8.70 eV above that.", "The remaining notes are on the crystal's structure and ground state.", "The ground state's moments on plutonium are the spins alone, without the orbital moments that spin–orbit coupling brings. The real moments on plutonium, and their order, may be quite different, or they may vanish.", "The magnetic order is undecided, since the lowest states are too close to rank with confidence.", "The electrons with a U may settle in several states, and this is the lowest that a search found in this cell."]}, "run_times": {"this_property": ["r²SCAN+U single point with density of states (12 atoms, 5×5×5 k-mesh, 1,210-point k-mesh for the density of states, spin-polarised): 1.8 min on 16 vCPUs (Intel Xeon)."]}}